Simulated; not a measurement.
{"formula": "Sc2Te3", "space_group": "P-31c", "property": "lattice thermal conductivity", "of": {"temperature_K": 300}, "method": {"name": "the phonons' Boltzmann equation with three-phonon, four-phonon and isotope scattering, and wave-like tunnelling between branches, on forces from r²SCAN+rVV10", "program": "The DFT code, phono3py 4.13 and FourPhonon 1.3, with our own scripts for the force constants", "known_error": "In our test of r²SCAN near 300 K on 44 crystals that are bonded in three dimensions, it lay typically 13% above single crystals' measured values and 50% above polycrystals', and one in ten was off by a factor of 2."}, "notes": ["The conductivity is a mean over directions, for the perfect lattice as it is at 0 K, whether or not that survives to this temperature.", "The force constants were fitted to the forces in 70 randomly displaced supercells, with Born charges found by perturbation theory with r²SCAN.", "The strongest bonds set the cubic forces' share, which says little of a loosely held atom.", "The carriers' medians are weighted by the heat that each mode carries, and that of the free path needn't be the product of the other two. These medians follow whichever modes still carry the heat, so more scattering can raise them.", "Branches are counted from the lowest at each wavevector.", "The phonons' mesh has 405 wavevectors, and a listed mode's share of the heat is that of all its equivalent wavevectors together. The modes nearest Γ also stand for the longer waves that the mesh misses, so their shares, and those of the lowest frequencies, depend on the mesh.", "Tunnelling between branches is in the conductivity, and is left out of the shares of the heat and of the medians.", "This cell is nearly made up of copies of a smaller one, whose branches it folds together, so tunnelling's share isn't settled. In our test, on structures that a learned potential relaxed and with its forces, practically pure MgO, Si and AlN in cells of 16 to 64 atoms got 11 to 25% less conductivity than in their own cells, and up to 22% of it counted as tunnelling, against under 1%.", "An element's sites are numbered in the order in which the structure lists them.", "Wavevectors q are in the reciprocal axes of the conventional cell.", "The values leave out spin–orbit coupling.", "The remaining notes are on the crystal's structure and ground state.", "The ground state's band edges weren't searched for again with spin–orbit coupling, so its gap with that may be too wide. The ground state's two gaps alone don't show whether spin–orbit coupling has inverted the bands.", "With spin–orbit coupling a gap in r²SCAN+rVV10 is usually too narrow, unless the bands are inverted, so it needn't be nearer the real one than the gap without."], "caution": "The crystal's structure or ground state is in some doubt; see the notes after the results.", "values": {"conductivity_W_per_m_K": 3.4, "conductivity_by_axis_W_per_m_K": {"a": 3.6, "b": 3.6, "c": 2.9}, "isotopically_pure_conductivity_W_per_m_K": 3.4, "conductivity_in_100_nm_grains_W_per_m_K": 2.1, "conductivity_by_axis_within_one_100_nm_grain_W_per_m_K": {"a": 2.3, "b": 2.3, "c": 1.7}, "frequency_below_which_heat_is_carried_in_100_nm_grains_cm-1": {"50%": 45, "90%": 98}, "percent_of_heat_by_the_lowest_three_branches_in_100_nm_grains": 53, "lattice_thermal_diffusivity_mm2_per_s": 2.5, "isochoric_heat_capacity_MJ_per_m3_K": 1.33, "heat_carriers": {"median_free_path_nm": 54, "median_speed_km_per_s": 2.0, "median_lifetime_ps": 26, "percent_of_heat_capacity_that_carries_half_the_heat": 1.1}, "frequency_below_which_heat_is_carried_cm-1": {"50%": 38, "90%": 76}, "percent_of_heat_by_frequency_cm-1": {"0 to 20": 15, "20 to 40": 38, "40 to 60": 31, "60 to 80": 8, "80 to 100": 2, "100 to 120": 2, "over 120": 4}, "percent_of_heat_by_branch": {"1": 23, "2": 15, "3": 28, "4": 5, "5": 10, "6": 3, "7 to 60": 15}, "modes_that_carry_the_most_heat": [{"branch": 3, "at": "q = (1/9, 0, 0)", "equivalent_wavevectors": 6, "frequency_cm-1": 23, "speed_km_per_s": 3.7, "lifetime_ps": 95, "percent_of_heat": 7.9}, {"branch": 1, "at": "q = (1/9, 0, 1/5)", "equivalent_wavevectors": 12, "frequency_cm-1": 17, "speed_km_per_s": 2.0, "lifetime_ps": 120, "percent_of_heat": 4.9}, {"branch": 3, "at": "q = (1/9, 0, 1/5)", "equivalent_wavevectors": 12, "frequency_cm-1": 30, "speed_km_per_s": 3.6, "lifetime_ps": 31, "percent_of_heat": 3.9}, {"branch": 3, "at": "q = (0, 0, 1/5)", "equivalent_wavevectors": 2, "frequency_cm-1": 18, "speed_km_per_s": 3.7, "lifetime_ps": 140, "percent_of_heat": 3.3}, {"branch": 1, "at": "q = (1/9, 0, 0)", "equivalent_wavevectors": 6, "frequency_cm-1": 14, "speed_km_per_s": 2.2, "lifetime_ps": 91, "percent_of_heat": 2.7}, {"branch": 2, "at": "q = (1/9, 0, 1/5)", "equivalent_wavevectors": 12, "frequency_cm-1": 18, "speed_km_per_s": 2.2, "lifetime_ps": 41, "percent_of_heat": 2.1}, {"branch": 3, "at": "q = (1/9, 1/9, 0)", "equivalent_wavevectors": 6, "frequency_cm-1": 39, "speed_km_per_s": 3.4, "lifetime_ps": 41, "percent_of_heat": 2.0}, {"branch": 5, "at": "q = (1/9, 0, 2/5)", "equivalent_wavevectors": 12, "frequency_cm-1": 41, "speed_km_per_s": 2.9, "lifetime_ps": 26, "percent_of_heat": 1.7}], "heat_capacity_weighted_anharmonic_linewidth_percent_of_frequency": 1.6, "cubic_forces_at_classical_thermal_displacements_percent_of_harmonic": 19, "four_phonon_percent_of_heat_carrying_phonons_scattering": 4, "tunnelling_percent_of_conductivity": null}, "structure": {"cell": {"a": 7.139, "c": 13.571}, "sites": [["Sc", "2b", 0, 0, 0], ["Sc", "2c", "1/3", "2/3", 0.25], ["Sc", "4f", "1/3", "2/3", 0.5077], ["Te", "12i", 0.0058, 0.3346, 0.1251]], "relaxed_in": "r²SCAN+rVV10", "starting_structure": "a calculated one from the Open Quantum Materials Database"}, "ground_state": {"method": "r²SCAN+rVV10", "program": "dft", "energy_above_hull_meV_per_atom": 0, "magnetic_order": "none"}, "notes_on_the_results": {"notes": ["The conductivity would be 4% higher without four-phonon scattering, and unchanged in the relaxation-time approximation.", "Our own correction for the longest sound waves, which phono3py's mesh samples poorly, gives 11% of the conductivity.", "The grains' walls are taken to scatter every phonon. The conductivity in grains includes 0.17 W/(m K) of tunnelling, which was calculated again with the walls' scattering added to the modes' widths. The values by axis within one grain include tunnelling.", "Tunnelling isn't calculated again for the mean values without four-phonon scattering and with one isotope of each element, but is held at 0.17 W/(m K).", "By the fitted force constants, the lowest optical mode at Γ is 40 cm⁻¹, moving the atoms mostly perpendicular to c, with 84% of its kinetic energy on Te and 16% on Sc (11% on Sc3); and the lowest mode of the waves that double the cell, at A, is 27 cm⁻¹, moving the atoms mostly perpendicular to c, with 82% of its kinetic energy on Te and 18% on Sc (10% on Sc3). Under 40 cm⁻¹ the fit can be off by tens of cm⁻¹, and can hide a weak instability. A mode can be low because its atoms are heavy, so these shares needn't show which atom is held most loosely.", "A separate calculation of its harmonic spectrum, by frozen waves, found no imaginary mode at its own wavevectors.", "The remaining notes are on the crystal's structure and ground state.", "In r²SCAN+rVV10, a gap as narrow as this crystal's is often half the real one, or less."]}, "run_times": {"this_property": ["Drawing of randomly displaced supercells: 2 s on 4 vCPUs (Intel Xeon).", "r²SCAN+rVV10 single point, 74 runs: from 30 s (80 atoms, 8 k-points) to 3.6 min (100 atoms, 16 k-points) on 16 vCPUs, summing to 92 min.", "r²SCAN DFPT permittivity and Born charges with their ground state (20 atoms, 75 k-points, further k-points of its own for the field's response): 2.5 min on 16 vCPUs (Intel Xeon).", "phono3py and FourPhonon, phonon Boltzmann transport with three-phonon scattering and randomly sampled four-phonon processes, after a fit of force constants to given forces (20 atoms, 405 three-phonon q-points): 5.2 min on 16 vCPUs (AMD EPYC).", "Together these used 26 vCPU-hours."]}}